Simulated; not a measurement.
{"material": "amorphous Si₄₇Y₄₁Al₁₂ oxynitride with 37% N", "family": "silicate, aluminate and oxynitride glasses", "design": {"Al": 12, "Mg": 0, "Sr": 0, "La": 0, "Y": 41, "Sc": 0, "Ta": 0, "Ti": 0, "nitrogen": 37}, "nominal_atomic_percent": {"Si": 19.07, "Y": 16.64, "Al": 4.87, "O": 37.43, "N": 21.98}, "method": "A learned potential (a NEP fitted to r²SCAN) cooled 16 melts of about 399 atoms from 3863 K at 7 K/ps in LAMMPS. Anions were kept from pairing in the melts, and any percentage of N in the name is of the anions. The densities and neighbours are the potential's, at 300 K, over the 16 that stayed amorphous. The mean coordination counts the anions around a cation, which lie within 2.4 Å of Al, 2.1 Å of Si and 3 Å of Y, or 0.1 Å more for nitrogen. The neighbours are counted in the same way. The rest are means over small cells, which the potential quenched faster. r²SCAN in the DFT code relaxed the atoms without spin, in a cell whose volume the potential had set, and HSE06 was run on the result. A gap lies between a cell's highest filled and lowest empty levels at Γ, so tail and defect states count. The formation energy is from the elements' crystals and O₂ and N₂ molecules, with no correction. The quench is many orders of magnitude faster than any real melt's, and the glass has no hydrogen or pores, so a deposited film may be denser or lighter. This composition may crystallise, unmix or lose nitrogen when it is really melted.", "check_against_measurements": {"summary": "This method's density was compared with 56 measurements on bulk silicate, aluminate and oxynitride glasses, of which 23 were new after the potential's last refit. It was 4% low on average and 11% low at worst, in the only glass with Ta, and a change between two glasses was off by 3.7% (root mean square). Only one glass had Ti, and every one with nitrogen also had Mg, Sr, Sc, Y or La. The number density is the same quantity over the known mean mass, so it has the same errors. No deposited film was compared, and nor was any gap, formation energy or coordination number.", "properties": {"density": {"bar": "met", "least_change_taken_as_resolved": "8%"}, "number density": {"bar": "met", "least_change_taken_as_resolved": "8%"}}}, "density_g_per_cm3": {"mean": 3.927, "standard_error": 0.008}, "atoms_per_nm3": {"mean": 77.442, "standard_error": 0.133}, "mean_coordination": {"mean": 5.07, "standard_error": 0.013}, "formation_energy_ev_per_atom": {"mean": -2.565, "standard_error": 0.012}, "r2scan_gap_ev": {"mean": 3.506, "standard_error": 0.117}, "hse06_gap_ev": {"mean": 4.36, "standard_error": 0.119}, "each_glass_density_g_per_cm3": [3.85, 3.947, 3.899, 3.918, 3.927, 3.943, 3.926, 3.966, 3.964, 3.888, 3.942, 3.933, 3.899, 3.929, 3.93, 3.966], "neighbours": {"Al": {"O": {"number": 2.569, "distance_angstrom": 1.822}, "N": {"number": 1.617, "distance_angstrom": 1.883}}, "Si": {"O": {"number": 1.829, "distance_angstrom": 1.661}, "N": {"number": 2.175, "distance_angstrom": 1.727}}, "Y": {"O": {"number": 4.518, "distance_angstrom": 2.378}, "N": {"number": 2.032, "distance_angstrom": 2.502}}}, "small_cells": {"asked": 6, "relaxed": 6, "with_hse06": 6, "whose_relaxation_ended_early": 0, "with_crystalline_order": 0}, "run_times": ["a learned potential's quench at 7 K/ps in LAMMPS, 4 melts to a run, 4 runs (399 to 402 atoms): 4,879 to 5,481 s each on 4 vCPUs (AMD EPYC).", "a learned potential's quench of 6 small cells in LAMMPS (79 atoms): 262 s on 4 vCPUs (AMD EPYC).", "r²SCAN relaxation, 6 runs (79 to 81 atoms): 24 to 118 s each on 16 vCPUs (AMD EPYC, Intel Xeon).", "r²SCAN single point, 6 runs (79 to 81 atoms): 7 to 13 s each on 16 vCPUs (AMD EPYC, Intel Xeon).", "HSE06 single point, 6 runs (79 to 81 atoms): 13 to 30 s each on 16 vCPUs (AMD EPYC, Intel Xeon)."]}